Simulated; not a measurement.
{"formula": "NH4Zn(NH3)PO4", "space_group": "P2_1/c", "property": "effective masses", "method": {"name": "r²SCAN+rVV10 without spin–orbit coupling or phonons, as the bare bands' conductivity masses, averaged over each edge's carriers at 300 K", "program": "The DFT code and BoltzTraP2 26.3.1", "known_error": "We have no test on bands as narrow as its holes', whose masses depend strongly on the functional, and whose real carriers often hop as small polarons, while in our tests the electrons' masses of 12 semiconductors were 8% off HSE06's."}, "notes": ["A carrier's mass is the harmonic mean over directions.", "The distance to the next band is the least at one k-point, among the states within 0.1 eV of the edge.", "Coordinates of k are in the reciprocal axes of the conventional cell.", "The remaining notes are on the crystal's structure and ground state.", "The gap in r²SCAN+rVV10 is typically 20 to 30% too narrow, by our tests."], "caution": "Some of these results are doubtful; see the notes after them.", "values": {"electron_mass_mₑ": 0.48, "electron_masses_by_direction_mₑ": {"at 6° from [10−1]": 0.47, "along b": 0.48, "at 24° from the normal to the bc plane": 0.49}, "electron_density_of_states_mass_mₑ": 0.48, "effective_density_of_conduction_states_at_300_K_per_cm3": 8.2e+18, "conduction_bottom_at": "Γ", "distance_to_the_next_conduction_band_eV": 0.5, "hole_mass_mₑ": 14, "hole_masses_by_direction_mₑ": {"along a": 5.8, "along b": 36, "along c": 45}, "hole_density_of_states_mass_mₑ": 15, "effective_density_of_valence_states_at_300_K_per_cm3": 1.5e+21, "valence_top_at": "zone-boundary point k = (0.5, 0, −0.5)", "distance_to_the_next_valence_band_eV": 0.0}, "structure": {"cell": {"a": 5.129, "b": 6.155, "c": 16.262, "beta": 90.86}, "sites": [["Zn", "4e", 0.1922, 0.2243, 0.445], ["P", "4e", 0.3126, 0.0271, 0.6154], ["O", "4e", 0.1729, 0.6842, 0.0884], ["O", "4e", 0.2159, 0.2242, 0.5638], ["O", "4e", 0.2597, 0.0796, 0.7065], ["O", "4e", 0.3921, 0.0008, 0.3941], ["N", "4e", 0.2242, 0.531, 0.7227], ["N", "4e", 0.2709, 0.5207, 0.3995], ["H", "4e", 0.059, 0.5587, 0.7577], ["H", "4e", 0.1289, 0.6324, 0.4125], ["H", "4e", 0.2121, 0.6212, 0.6689], ["H", "4e", 0.2347, 0.1352, 0.2108], ["H", "4e", 0.2819, 0.5134, 0.3369], ["H", "4e", 0.3903, 0.572, 0.7556], ["H", "4e", 0.4423, 0.5876, 0.42]], "relaxed_in": "r²SCAN+rVV10", "starting_structure": "a measured one from the Crystallography Open Database"}, "ground_state": {"method": "r²SCAN+rVV10", "program": "dft", "energy_above_hull_meV_per_atom": 0, "magnetic_order": "none"}, "notes_on_the_results": {"notes": ["Two bands meet at the valence top, to within 5 meV.", "HSE06 puts the valence top at Γ, so the holes' masses may differ from these."]}, "run_times": {"this_property": ["r²SCAN+rVV10 single point with band energies, 6 runs (60 atoms, 18 k-points): from 9 s (bands at 33 k-points) to 88 s (bands at 320 k-points) on 16 vCPUs (AMD EPYC), summing to 4.8 min.", "BoltzTraP2, band interpolation and Boltzmann transport (60 atoms, 12 bands, 480 irreducible k-points): 18 s on 4 vCPUs (AMD EPYC).", "Together these used 77 vCPU-minutes."]}}